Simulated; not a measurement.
{"formula": "YbCd2Sb2", "space_group": "P-3m1", "property": "surface energy and work function", "of": {"face": "(1 1 -2 1)", "termination": "Cd, with Sb at 0.30 Å beneath it as cut"}, "method": {"name": "r²SCAN+rVV10 on a slab", "program": "dft", "known_error": "In our r²SCAN tests, work functions were 0.2 eV too low on average and up to 0.7 (37 faces of 16 crystals), and five elements' mean surface energies within 21% of measurement; compounds' are untested."}, "notes": ["The surface stress is rough: in our test on one face of a metal, it went from 0.8 to 1.9 N/m with the mesh and the thickness.", "The cut breaks 9.6 Cd–Sb (2.87 to 2.97 Å), 6.4 Yb–Sb (3.19 Å) and 4.8 Cd–Cd (3.32 Å) bonds per nm², for the two new faces together.", "The slab is bare and stoichiometric. A learned potential (PET-OMat) chose its cut and starting positions, from which r²SCAN+rVV10 relaxed it. A reconstruction may have been missed, and no other thickness was tried.", "The values leave out spin–orbit coupling.", "The remaining notes are on the crystal's structure and ground state.", "r²SCAN binds trivalent Yb too weakly, by about 0.6 eV for each Yb atom beyond its usual error, and divalent YbCl₂ by 0.4, in our tests against measurement."], "caution": "Some of these results are doubtful; see the notes after them.", "structure": {"cell": {"a": 4.652, "c": 7.428}, "sites": [["Yb", "1a", 0, 0, 0], ["Cd", "2d", "1/3", "2/3", 0.3684], ["Sb", "2d", "1/3", "2/3", 0.7681]], "relaxed_in": "r²SCAN+rVV10", "starting_structure": "a calculated one from the Materials Project", "slab": {"atoms": 30, "thickness_A": 13.3, "surface_cell": {"a": 8.06, "b": 8.76, "gamma": 62.6}}}, "values": {"surface_energy_J_per_m2": 0.79, "work_function_eV": 4.58, "tensile_surface_stress_averaged_over_directions_N_per_m": 1.8, "outer_atoms_move_out_from_slab_middle_A": {"Cd": -0.51}}, "ground_state": {"method": "r²SCAN+rVV10", "program": "dft", "energy_above_hull_meV_per_atom": 0, "magnetic_order": "none"}, "notes_on_the_results": {"notes": ["Relaxing moves Cd atoms by up to 2.1 Å, so the values are of a face that has rearranged, and may no longer end as it was cut.", "The remaining notes are on the crystal's structure and ground state.", "r²SCAN puts ytterbium's filled 4f states too high, which often closes a gap. In that functional the crystal's electrons nearly fill whole bands, so the real one may well be a semiconductor.", "Spin–orbit coupling takes the ground state's density of states at the Fermi level from 0.17 to 1.43 per eV per atom. So large a change may come from a sharp peak, and is then unreliable."]}, "run_times": {"this_property": ["The learned potential PET-OMat, first guess at the structure, which DFT may not use (5 atoms): 11 s on 4 vCPUs (AMD EPYC).", "The learned potential PET-OMat, screening and relaxations of candidate slabs, 3 runs (at most 112 atoms): from 33 s (1 face) to 3.8 min (12 faces) on 16 vCPUs (AMD EPYC), summing to 5.2 min.", "r²SCAN+rVV10 relaxation in a fixed cell, 3 runs (cell with vacuum): from 12 s (10 atoms, 64 k-points, 6 steps) to 1.8 min (30 atoms, 25 k-points, 7 steps) on 16 vCPUs (AMD EPYC), summing to 3.2 min.", "r²SCAN+rVV10 single point, 4 runs: from 27 s (5 atoms, 1,632 k-points) to 75 s (30 atoms, 49 k-points, cell with vacuum) on 16 vCPUs (AMD EPYC), summing to 3.0 min.", "r²SCAN+rVV10 single point, 2 runs: 22 s (10 atoms, 144 k-points, cell with vacuum) and 22 s (5 atoms, 1,296 k-points) on 4 vCPUs (AMD EPYC).", "Together these used 3.1 vCPU-hours.", "These runs were for 3 cuts of its faces together."]}}